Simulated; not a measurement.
{"series": "Core levels of the products of the adsorption of SiMe3Cl on bixbyite In₂O₃(111)", "what_changes": "how the surface is ended", "about": "These values are gathered from the members' own records, and the series may have further members that aren't given here. A pair of members is compared in the methods that have both. The methods disagree on it if two put it in opposite orders, each by more than any stated margin, and it's otherwise too close to tell if one is within that margin. Signs are counted likewise. A percentage is null where the mean size is within the margin. Agreement between methods doesn't show that they're right.", "quantities": [{"quantity": "Si 2p3/2 binding energy from the clean face's vacuum level, in eV", "methods_and_checks": ["Plane-wave PAW DFT in VASP 6.6.1, as the difference of total energies with and without a core hole, corrected on a surface for the hole's periodic images. Each functional takes the same structure, which r²SCAN+rVV10 in our DFT code relaxed, mostly from a learned potential's proposal. Each element's binding energies are tied to one measured line, so the functionals' agreement on their size shows little, and it's their changes between members that test them. The runs have a frozen core, and on our test molecules r²SCAN's 2p shifts of Al, Si, P and S were on average 6 to 7% larger than all-electron PySCF's, by up to 0.6 eV, and some metals' were off by as large a share or more. A small shift whose initial- and final-state parts nearly cancel can be off by a larger one. A member with unlike atoms of an element gives the sort that its note names. Unless the quantity names an element, that atom can be of another element from one member to the next, as the one that binds comes first. Outside metals each face has its own zero, its vacuum level, so a change of binding energy between faces includes that of their potentials, and spectra wouldn't show it as it stands. Members can differ in their site and coverage, and their own records have the known errors."], "members": [{"member": "bare bixbyite In₂O₃(111)", "note": "2p3/2 of Si in C3H9Si, bonded to 3 C, and to O of the surface; its sort is unchecked against measurements", "r²SCAN": 105.49, "HSE06": 105.5, "PBEsol": 105.47}, {"member": "fluorinated bixbyite In₂O₃(111), with 3.4 bridging F per nm²", "note": "2p3/2 of Si in C3H9Si, bonded to 3 C, and to F of the surface; its sort is unchecked against measurements", "r²SCAN": 107.19, "HSE06": 107.24, "PBEsol": 107.08}, {"member": "hydroxylated bixbyite In₂O₃(111), with 3.4 bridging OH per nm²", "note": "2p3/2 of Si in C3H9Si, bonded to 3 C, and to O of the surface; its sort is unchecked against measurements", "r²SCAN": 104.26, "HSE06": 104.26, "PBEsol": 104.27}], "agreement": {"margin": 0.1, "all methods": {"on_each_member's_sign": {"agree": 3, "disagree": 0}, "on_each_pair's_order": {"agree": 3, "disagree": 0}}, "HSE06 against r²SCAN": {"on_each_member's_sign": {"agree": 3, "disagree": 0}, "on_each_pair's_order": {"agree": 3, "disagree": 0}, "mean_difference": 0.02, "mean_absolute_difference_as_percent_of_the_mean_size": 0.0, "mean_absolute_difference_in_changes_between_members_as_percent_of_their_mean_size": 1.7}, "PBEsol against r²SCAN": {"on_each_member's_sign": {"agree": 3, "disagree": 0}, "on_each_pair's_order": {"agree": 3, "disagree": 0}, "mean_difference": -0.04, "mean_absolute_difference_as_percent_of_the_mean_size": 0.0, "mean_absolute_difference_in_changes_between_members_as_percent_of_their_mean_size": 4.1}}}, {"quantity": "shift from free SiMe3Cl's Si bonded to 3 C and Cl, in eV", "methods_and_checks": ["Plane-wave PAW DFT in VASP 6.6.1, as the difference of total energies with and without a core hole, corrected on a surface for the hole's periodic images. Each functional takes the same structure, which r²SCAN+rVV10 in our DFT code relaxed, mostly from a learned potential's proposal. Each element's binding energies are tied to one measured line, so the functionals' agreement on their size shows little, and it's their changes between members that test them. The runs have a frozen core, and on our test molecules r²SCAN's 2p shifts of Al, Si, P and S were on average 6 to 7% larger than all-electron PySCF's, by up to 0.6 eV, and some metals' were off by as large a share or more. A small shift whose initial- and final-state parts nearly cancel can be off by a larger one. A member with unlike atoms of an element gives the sort that its note names. Unless the quantity names an element, that atom can be of another element from one member to the next, as the one that binds comes first. Outside metals each face has its own zero, its vacuum level, so a change of binding energy between faces includes that of their potentials, and spectra wouldn't show it as it stands. Members can differ in their site and coverage, and their own records have the known errors."], "members": [{"member": "bare bixbyite In₂O₃(111)", "note": "2p3/2 of Si in C3H9Si, bonded to 3 C, and to O of the surface; counted from free SiMe3Cl's Si bonded to 3 C and Cl; its sort is unchecked against measurements", "r²SCAN": -1.42, "HSE06": -1.45, "PBEsol": -1.42}, {"member": "fluorinated bixbyite In₂O₃(111), with 3.4 bridging F per nm²", "note": "2p3/2 of Si in C3H9Si, bonded to 3 C, and to F of the surface; counted from free SiMe3Cl's Si bonded to 3 C and Cl; its sort is unchecked against measurements", "r²SCAN": 0.28, "HSE06": 0.29, "PBEsol": 0.18}, {"member": "hydroxylated bixbyite In₂O₃(111), with 3.4 bridging OH per nm²", "note": "2p3/2 of Si in C3H9Si, bonded to 3 C, and to O of the surface; counted from free SiMe3Cl's Si bonded to 3 C and Cl; its sort is unchecked against measurements", "r²SCAN": -2.65, "HSE06": -2.69, "PBEsol": -2.63}], "agreement": {"margin": 0.1, "all methods": {"on_each_member's_sign": {"agree": 3, "disagree": 0}, "on_each_pair's_order": {"agree": 3, "disagree": 0}}, "HSE06 against r²SCAN": {"on_each_member's_sign": {"agree": 3, "disagree": 0}, "on_each_pair's_order": {"agree": 3, "disagree": 0}, "mean_difference": -0.02, "mean_absolute_difference_as_percent_of_the_mean_size": 1.8, "mean_absolute_difference_in_changes_between_members_as_percent_of_their_mean_size": 1.7}, "PBEsol against r²SCAN": {"on_each_member's_sign": {"agree": 3, "disagree": 0}, "on_each_pair's_order": {"agree": 3, "disagree": 0}, "mean_difference": -0.0267, "mean_absolute_difference_as_percent_of_the_mean_size": 2.8, "mean_absolute_difference_in_changes_between_members_as_percent_of_their_mean_size": 4.1}}}, {"quantity": "Cl 2p3/2 binding energy from the clean face's vacuum level, in eV", "methods_and_checks": ["Plane-wave PAW DFT in VASP 6.6.1, as the difference of total energies with and without a core hole, corrected on a surface for the hole's periodic images. Each functional takes the same structure, which r²SCAN+rVV10 in our DFT code relaxed, mostly from a learned potential's proposal. Each element's binding energies are tied to one measured line, so the functionals' agreement on their size shows little, and it's their changes between members that test them. The runs have a frozen core, and on our test molecules r²SCAN's 2p shifts of Al, Si, P and S were on average 6 to 7% larger than all-electron PySCF's, by up to 0.6 eV, and some metals' were off by as large a share or more. A small shift whose initial- and final-state parts nearly cancel can be off by a larger one. A member with unlike atoms of an element gives the sort that its note names. Unless the quantity names an element, that atom can be of another element from one member to the next, as the one that binds comes first. Outside metals each face has its own zero, its vacuum level, so a change of binding energy between faces includes that of their potentials, and spectra wouldn't show it as it stands. Members can differ in their site and coverage, and their own records have the known errors."], "members": [{"member": "bare bixbyite In₂O₃(111)", "note": "2p3/2 of Cl, bonded to 2 In of the surface; its sort is unchecked against measurements", "r²SCAN": 203.52, "HSE06": 203.49, "PBEsol": 203.54}, {"member": "fluorinated bixbyite In₂O₃(111), with 3.4 bridging F per nm²", "note": "2p3/2 of Cl, bonded to 2 In of the surface; its sort is unchecked against measurements", "r²SCAN": 204.08, "HSE06": 204.07, "PBEsol": 204.09}, {"member": "hydroxylated bixbyite In₂O₃(111), with 3.4 bridging OH per nm²", "note": "2p3/2 of Cl, bonded to 2 In of the surface; its sort is unchecked against measurements", "r²SCAN": 202.36, "HSE06": 202.32, "PBEsol": 202.4}], "agreement": {"margin": 0.1, "all methods": {"on_each_member's_sign": {"agree": 3, "disagree": 0}, "on_each_pair's_order": {"agree": 3, "disagree": 0}}, "HSE06 against r²SCAN": {"on_each_member's_sign": {"agree": 3, "disagree": 0}, "on_each_pair's_order": {"agree": 3, "disagree": 0}, "mean_difference": -0.0267, "mean_absolute_difference_as_percent_of_the_mean_size": 0.0, "mean_absolute_difference_in_changes_between_members_as_percent_of_their_mean_size": 1.7}, "PBEsol against r²SCAN": {"on_each_member's_sign": {"agree": 3, "disagree": 0}, "on_each_pair's_order": {"agree": 3, "disagree": 0}, "mean_difference": 0.0233, "mean_absolute_difference_as_percent_of_the_mean_size": 0.0, "mean_absolute_difference_in_changes_between_members_as_percent_of_their_mean_size": 1.7}}}, {"quantity": "shift from free SiMe3Cl's Cl bonded to Si, in eV", "methods_and_checks": ["Plane-wave PAW DFT in VASP 6.6.1, as the difference of total energies with and without a core hole, corrected on a surface for the hole's periodic images. Each functional takes the same structure, which r²SCAN+rVV10 in our DFT code relaxed, mostly from a learned potential's proposal. Each element's binding energies are tied to one measured line, so the functionals' agreement on their size shows little, and it's their changes between members that test them. The runs have a frozen core, and on our test molecules r²SCAN's 2p shifts of Al, Si, P and S were on average 6 to 7% larger than all-electron PySCF's, by up to 0.6 eV, and some metals' were off by as large a share or more. A small shift whose initial- and final-state parts nearly cancel can be off by a larger one. A member with unlike atoms of an element gives the sort that its note names. Unless the quantity names an element, that atom can be of another element from one member to the next, as the one that binds comes first. Outside metals each face has its own zero, its vacuum level, so a change of binding energy between faces includes that of their potentials, and spectra wouldn't show it as it stands. Members can differ in their site and coverage, and their own records have the known errors."], "members": [{"member": "bare bixbyite In₂O₃(111)", "note": "2p3/2 of Cl, bonded to 2 In of the surface; counted from free SiMe3Cl's Cl bonded to Si; its sort is unchecked against measurements", "r²SCAN": -1.8, "HSE06": -1.81, "PBEsol": -1.78}, {"member": "fluorinated bixbyite In₂O₃(111), with 3.4 bridging F per nm²", "note": "2p3/2 of Cl, bonded to 2 In of the surface; counted from free SiMe3Cl's Cl bonded to Si; its sort is unchecked against measurements", "r²SCAN": -1.24, "HSE06": -1.23, "PBEsol": -1.24}, {"member": "hydroxylated bixbyite In₂O₃(111), with 3.4 bridging OH per nm²", "note": "2p3/2 of Cl, bonded to 2 In of the surface; counted from free SiMe3Cl's Cl bonded to Si; its sort is unchecked against measurements", "r²SCAN": -2.96, "HSE06": -2.98, "PBEsol": -2.92}], "agreement": {"margin": 0.1, "all methods": {"on_each_member's_sign": {"agree": 3, "disagree": 0}, "on_each_pair's_order": {"agree": 3, "disagree": 0}}, "HSE06 against r²SCAN": {"on_each_member's_sign": {"agree": 3, "disagree": 0}, "on_each_pair's_order": {"agree": 3, "disagree": 0}, "mean_difference": -0.00667, "mean_absolute_difference_as_percent_of_the_mean_size": 0.7, "mean_absolute_difference_in_changes_between_members_as_percent_of_their_mean_size": 1.7}, "PBEsol against r²SCAN": {"on_each_member's_sign": {"agree": 3, "disagree": 0}, "on_each_pair's_order": {"agree": 3, "disagree": 0}, "mean_difference": 0.02, "mean_absolute_difference_as_percent_of_the_mean_size": 1.0, "mean_absolute_difference_in_changes_between_members_as_percent_of_their_mean_size": 2.3}}}, {"quantity": "C 1s binding energy from the clean face's vacuum level, in eV", "methods_and_checks": ["Plane-wave PAW DFT in VASP 6.6.1, as the difference of total energies with and without a core hole, corrected on a surface for the hole's periodic images. Each functional takes the same structure, which r²SCAN+rVV10 in our DFT code relaxed, mostly from a learned potential's proposal. Each element's binding energies are tied to one measured line, so the functionals' agreement on their size shows little, and it's their changes between members that test them. The runs have a frozen core, and on our test molecules r²SCAN's 2p shifts of Al, Si, P and S were on average 6 to 7% larger than all-electron PySCF's, by up to 0.6 eV, and some metals' were off by as large a share or more. A small shift whose initial- and final-state parts nearly cancel can be off by a larger one. A member with unlike atoms of an element gives the sort that its note names. Unless the quantity names an element, that atom can be of another element from one member to the next, as the one that binds comes first. Outside metals each face has its own zero, its vacuum level, so a change of binding energy between faces includes that of their potentials, and spectra wouldn't show it as it stands. Members can differ in their site and coverage, and their own records have the known errors."], "members": [{"member": "bare bixbyite In₂O₃(111)", "note": "1s of C in C3H9Si, bonded to 3 H and Si; its sort is unchecked against measurements", "r²SCAN": 288.74, "HSE06": 288.75, "PBEsol": 288.79}, {"member": "fluorinated bixbyite In₂O₃(111), with 3.4 bridging F per nm²", "note": "1s of C in C3H9Si, bonded to 3 H and Si; its sort is unchecked against measurements", "r²SCAN": 289.84, "HSE06": 289.88, "PBEsol": 289.82}, {"member": "hydroxylated bixbyite In₂O₃(111), with 3.4 bridging OH per nm²", "note": "1s of C in C3H9Si, bonded to 3 H and Si; its sort is unchecked against measurements", "r²SCAN": 287.88, "HSE06": 287.89, "PBEsol": 287.94}], "agreement": {"margin": 0.1, "all methods": {"on_each_member's_sign": {"agree": 3, "disagree": 0}, "on_each_pair's_order": {"agree": 3, "disagree": 0}}, "HSE06 against r²SCAN": {"on_each_member's_sign": {"agree": 3, "disagree": 0}, "on_each_pair's_order": {"agree": 3, "disagree": 0}, "mean_difference": 0.02, "mean_absolute_difference_as_percent_of_the_mean_size": 0.0, "mean_absolute_difference_in_changes_between_members_as_percent_of_their_mean_size": 1.5}, "PBEsol against r²SCAN": {"on_each_member's_sign": {"agree": 3, "disagree": 0}, "on_each_pair's_order": {"agree": 3, "disagree": 0}, "mean_difference": 0.03, "mean_absolute_difference_as_percent_of_the_mean_size": 0.0, "mean_absolute_difference_in_changes_between_members_as_percent_of_their_mean_size": 4.1}}}, {"quantity": "shift from free SiMe3Cl's C bonded to 3 H and Si, in eV", "methods_and_checks": ["Plane-wave PAW DFT in VASP 6.6.1, as the difference of total energies with and without a core hole, corrected on a surface for the hole's periodic images. Each functional takes the same structure, which r²SCAN+rVV10 in our DFT code relaxed, mostly from a learned potential's proposal. Each element's binding energies are tied to one measured line, so the functionals' agreement on their size shows little, and it's their changes between members that test them. The runs have a frozen core, and on our test molecules r²SCAN's 2p shifts of Al, Si, P and S were on average 6 to 7% larger than all-electron PySCF's, by up to 0.6 eV, and some metals' were off by as large a share or more. A small shift whose initial- and final-state parts nearly cancel can be off by a larger one. A member with unlike atoms of an element gives the sort that its note names. Unless the quantity names an element, that atom can be of another element from one member to the next, as the one that binds comes first. Outside metals each face has its own zero, its vacuum level, so a change of binding energy between faces includes that of their potentials, and spectra wouldn't show it as it stands. Members can differ in their site and coverage, and their own records have the known errors."], "members": [{"member": "bare bixbyite In₂O₃(111)", "note": "1s of C in C3H9Si, bonded to 3 H and Si; counted from free SiMe3Cl's C bonded to 3 H and Si; its sort is unchecked against measurements", "r²SCAN": -1.4, "HSE06": -1.42, "PBEsol": -1.4}, {"member": "fluorinated bixbyite In₂O₃(111), with 3.4 bridging F per nm²", "note": "1s of C in C3H9Si, bonded to 3 H and Si; counted from free SiMe3Cl's C bonded to 3 H and Si; its sort is unchecked against measurements", "r²SCAN": -0.31, "HSE06": -0.28, "PBEsol": -0.38}, {"member": "hydroxylated bixbyite In₂O₃(111), with 3.4 bridging OH per nm²", "note": "1s of C in C3H9Si, bonded to 3 H and Si; counted from free SiMe3Cl's C bonded to 3 H and Si; its sort is unchecked against measurements", "r²SCAN": -2.27, "HSE06": -2.28, "PBEsol": -2.26}], "agreement": {"margin": 0.1, "all methods": {"on_each_member's_sign": {"agree": 3, "disagree": 0}, "on_each_pair's_order": {"agree": 3, "disagree": 0}}, "HSE06 against r²SCAN": {"on_each_member's_sign": {"agree": 3, "disagree": 0}, "on_each_pair's_order": {"agree": 3, "disagree": 0}, "mean_difference": 0.0, "mean_absolute_difference_as_percent_of_the_mean_size": 1.5, "mean_absolute_difference_in_changes_between_members_as_percent_of_their_mean_size": 2.6}, "PBEsol against r²SCAN": {"on_each_member's_sign": {"agree": 3, "disagree": 0}, "on_each_pair's_order": {"agree": 3, "disagree": 0}, "mean_difference": -0.02, "mean_absolute_difference_as_percent_of_the_mean_size": 2.0, "mean_absolute_difference_in_changes_between_members_as_percent_of_their_mean_size": 4.1}}}, {"quantity": "shift from the substrate's own line, of a surface atom that the species has changed, in eV", "methods_and_checks": ["Plane-wave PAW DFT in VASP 6.6.1, as the difference of total energies with and without a core hole, corrected on a surface for the hole's periodic images. Each functional takes the same structure, which r²SCAN+rVV10 in our DFT code relaxed, mostly from a learned potential's proposal. Each element's binding energies are tied to one measured line, so the functionals' agreement on their size shows little, and it's their changes between members that test them. The runs have a frozen core, and on our test molecules r²SCAN's 2p shifts of Al, Si, P and S were on average 6 to 7% larger than all-electron PySCF's, by up to 0.6 eV, and some metals' were off by as large a share or more. A small shift whose initial- and final-state parts nearly cancel can be off by a larger one. A member with unlike atoms of an element gives the sort that its note names. Unless the quantity names an element, that atom can be of another element from one member to the next, as the one that binds comes first. Outside metals each face has its own zero, its vacuum level, so a change of binding energy between faces includes that of their potentials, and spectra wouldn't show it as it stands. Members can differ in their site and coverage, and their own records have the known errors."], "members": [{"member": "bare bixbyite In₂O₃(111)", "note": "3d5/2 of surface In bonded to 5 O, and to Cl of the species; its sort is unchecked against measurements", "r²SCAN": 0.21, "HSE06": 0.2, "PBEsol": 0.19}, {"member": "fluorinated bixbyite In₂O₃(111), with 3.4 bridging F per nm²", "note": "3d5/2 of surface In bonded to 4 O and F, and to Cl of the species; its sort is unchecked against measurements", "r²SCAN": 0.56, "HSE06": 0.57, "PBEsol": 0.52}, {"member": "hydroxylated bixbyite In₂O₃(111), with 3.4 bridging OH per nm²", "note": "3d5/2 of surface In bonded to 5 O, and to Cl of the species; its sort is unchecked against measurements", "r²SCAN": 0.42, "HSE06": 0.42, "PBEsol": 0.39}], "agreement": {"margin": 0.1, "all methods": {"on_each_member's_sign": {"agree": 3, "disagree": 0}, "on_each_pair's_order": {"agree": 3, "disagree": 0}}, "HSE06 against r²SCAN": {"on_each_member's_sign": {"agree": 3, "disagree": 0}, "on_each_pair's_order": {"agree": 3, "disagree": 0}, "mean_difference": 0.0, "mean_absolute_difference_as_percent_of_the_mean_size": 1.7, "mean_absolute_difference_in_changes_between_members_as_percent_of_their_mean_size": 5.7}, "PBEsol against r²SCAN": {"on_each_member's_sign": {"agree": 3, "disagree": 0}, "on_each_pair's_order": {"agree": 3, "disagree": 0}, "mean_difference": -0.03, "mean_absolute_difference_as_percent_of_the_mean_size": 7.6, "mean_absolute_difference_in_changes_between_members_as_percent_of_their_mean_size": 5.7}}}]}